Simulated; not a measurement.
{"formula": "KTl2AuO2", "space_group": "Pnnm", "property": "electric field gradients and quadrupole couplings", "method": {"name": "r²SCAN+rVV10", "program": "dft", "known_error": "These runs use's own PAW data, which differ from the ground state's."}, "notes": ["The gradients are for atoms at rest. Vzz is the tensor's principal value of largest size. A coupling is the size of eQVzz/h, for the isotope's tabulated quadrupole moment Q (Stone, IAEA, INDC(NDS)-0833, 2021).", "Spin–orbit coupling is left out, which can move the gradients at and beside Tl and Au. In our tests it moved some heavy elements' by next to nothing, and Bi's in Bi₂Se₃ by over half.", "We haven't compared a gradient at Tl with measurement, so the known error doesn't cover it.", "The remaining notes are on the crystal's structure and ground state.", "With spin–orbit coupling a gap in r²SCAN+rVV10 is usually too narrow, so it needn't be nearer the real one than the gap without."], "caution": "The crystal's structure or ground state is in some doubt; see the notes after the results.", "values": {"sites": {"K": {"Vzz_1e21_V_per_m2": 4.5, "asymmetry": 0.54, "isotope": "39K", "quadrupole_coupling_size_MHz": 6.56, "highest_NQR_line_MHz": 3.43}, "Tl": {"Vzz_1e21_V_per_m2": 45.3, "asymmetry": 0.31}, "Au": {"Vzz_1e21_V_per_m2": -47.8, "asymmetry": 0.16, "Vzz_axis": "towards a neighbouring O", "isotope": "197Au", "quadrupole_coupling_size_MHz": 632, "highest_NQR_line_MHz": 317}, "O": {"Vzz_1e21_V_per_m2": 8.2, "asymmetry": 0.24, "isotope": "17O", "quadrupole_coupling_size_MHz": 5.08, "highest_NQR_line_MHz": 1.51}}}, "structure": {"cell": {"a": 6.532, "b": 11.724, "c": 3.491}, "sites": [["K", "2a", 0, 0, 0], ["Tl", "4g", 0.3368, 0.231, 0], ["Au", "2c", 0, 0.5, 0], ["O", "4g", 0.2478, 0.6024, 0]], "relaxed_in": "r²SCAN+rVV10", "starting_structure": "a calculated one, made by putting other elements into a structure from the Materials Project or the Crystallography Open Database and relaxing it with the learned potential PET-OMat"}, "ground_state": {"method": "r²SCAN+rVV10", "program": "dft", "energy_above_hull_meV_per_atom": 96, "magnetic_order": "none"}, "notes_on_the_results": {"notes": ["By Löwdin's projections in the DFT code, Au's d orbitals hold 9.49 electrons, and dxy + dx²−y² − (dxz + dyz)/2 − dz² is +0.42, with z along the axis of Vzz. These counts move charge from anions to cations, so they compare only between sites with like neighbours, and to about 0.03 electron. A positive imbalance makes Vzz more positive, but uneven p orbitals, which aren't counted, often outweigh it.", "The gradient at Au is less sure than the known error says. Those of linear gold(I) were 11 to 38% too small, and those of square-planar gold(III) up to 1.9 mm/s off, most of all where the measured one is near zero.", "The remaining notes are on the crystal's structure and ground state.", "In our tests on compounds of Rh, Ir, Pd, Pt or Au with oxygen or a halogen, so narrow a gap in r²SCAN+rVV10 was typically 45 to 65% narrower than HSE06's, which may itself be too wide."]}, "run_times": {"this_property": ["r²SCAN+rVV10 single point with electric field gradients (12 atoms, 162 k-points): 63 s on 4 vCPUs (Intel Xeon).", "r²SCAN+rVV10 single point (12 atoms, 162 k-points): 40 s on 4 vCPUs (Intel Xeon).", "Together these used 6.9 vCPU-minutes."]}}